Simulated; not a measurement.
{"formula": "RbFeH4", "space_group": "C2/m", "property": "electric field gradients and quadrupole couplings", "method": {"name": "r²SCAN", "program": "dft", "known_error": "In our tests on 74 crystals, none a known magnet or with a U, 83 quadrupole couplings lay typically 10% from the measured ones, but small ones can be far off, and in four salts with nearly degenerate d orbitals Fe's Mössbauer splittings were mostly 1.6 to 3 times too large."}, "notes": ["The gradients are for atoms at rest. Vzz is the tensor's principal value of largest size. A coupling is the size of eQVzz/h, for the isotope's tabulated quadrupole moment Q (Stone, IAEA, INDC(NDS)-0833, 2021). A site's number counts its element's sites in the structure's order.", "The gradients are those of the magnetic state, whose order, uneven filling of the orbitals or slight distortion can give a site a gradient or an asymmetry that the structure's symmetry forbids. Where it makes a site's atoms differ, the largest is given. An NQR line leaves out the hyperfine field of that order, which would split it.", "Our tests had no ²H.", "The remaining notes are on the crystal's structure and ground state.", "r²SCAN can choose the wrong magnetic order, or give one to a crystal that really has none.", "r²SCAN puts the magnetic metals Cr, Fe and Co too low in energy beside many of their compounds, so this crystal's energy above the hull may be too high."], "caution": "Some of these results are doubtful; see the notes after them.", "values": {"sites": {"Rb": {"Vzz_1e21_V_per_m2": 4.24, "asymmetry": 0.09, "Vzz_axis": "at 87° to the line to its nearest atom, an H", "isotope": "87Rb", "quadrupole_coupling_size_MHz": 13.7, "highest_NQR_line_MHz": 6.85}, "Fe": {"Vzz_1e21_V_per_m2": 7.75, "asymmetry": 0.63}, "H1": {"Vzz_1e21_V_per_m2": -0.73, "asymmetry": 0.04, "isotope": "2H", "quadrupole_coupling_size_MHz": 0.05, "highest_NQR_line_MHz": 0.038}, "H2": {"Vzz_1e21_V_per_m2": 1.21, "asymmetry": 0.01, "isotope": "2H", "quadrupole_coupling_size_MHz": 0.083, "highest_NQR_line_MHz": 0.063}, "H3": {"Vzz_1e21_V_per_m2": 0.57, "asymmetry": 0.98, "isotope": "2H", "quadrupole_coupling_size_MHz": 0.039, "highest_NQR_line_MHz": 0.039}}}, "structure": {"cell": {"a": 11.172, "b": 6.056, "c": 4.543, "beta": 102.14}, "sites": [["Rb", "4i", 0.1783, 0, 0.1789], ["Fe", "4i", 0.4746, 0, 0.7275], ["H", "4g", 0, 0.3161, 0], ["H", "4i", 0.3419, 0, 0.7691], ["H", "8j", 0.0765, 0.3417, 0.5699]], "relaxed_in": "r²SCAN", "starting_structure": "a calculated one from the Alexandria database"}, "ground_state": {"method": "r²SCAN", "program": "dft", "energy_above_hull_meV_per_atom": 72, "magnetic_order": "antiferromagnetic"}, "notes_on_the_results": {"notes": ["Where the asymmetry is near 1, Vzz's sign and axis say little.", "The remaining notes are on the crystal's structure and ground state.", "Another structure of this formula, one from Alexandria in space group P-1, lies 23 meV per atom below the crystal.", "Without a U, the gap in r²SCAN of a compound with moments on an open d shell can be several times too narrow."]}, "run_times": {"this_property": ["r²SCAN single point with electric field gradients (24 atoms, 288 k-points, spin-polarised): 25 s on 16 vCPUs (AMD EPYC)."]}}